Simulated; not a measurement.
{"formula": "BiAuO2", "space_group": "C2/m", "property": "spin–orbit splittings at the band edges", "method": {"name": "r²SCAN with spin–orbit coupling", "program": "dft", "known_error": "In our tests on 11 semiconductors with no atom heavier than tellurium, r²SCAN's split-off energies were typically 5% under the measured ones (in Carrier and Wei, arXiv:cond-mat/0403409), while its gaps are usually too narrow, and its spin splittings have had only one test against measurement (Sakano et al., arXiv:1205.3005)."}, "notes": ["The bands, and so the gap, were made self-consistent with spin–orbit coupling, with no atom moved.", "The crystal has an inversion, which with time reversal keeps every level twofold, so no band's spins are split.", "Coordinates of k are in the reciprocal axes of the conventional cell.", "The remaining notes are on the crystal's structure and ground state.", "In our tests on compounds of Rh, Ir, Pd, Pt or Au with oxygen or a halogen, the gap in r²SCAN was typically 30 to 50% narrower than HSE06's, which may itself be too wide.", "With spin–orbit coupling a gap in r²SCAN is usually too narrow, so it needn't be nearer the real one than the gap without."], "caution": "The crystal's structure or ground state is in some doubt; see the notes after the results.", "structure": {"cell": {"a": 12.12, "b": 3.594, "c": 6.756, "beta": 99.3}, "sites": [["Bi", "4i", 0.2387, 0, 0.7373], ["Au", "2a", 0, 0, 0], ["Au", "2d", 0, 0.5, 0.5], ["O", "4i", 0.1636, 0, 0.1239], ["O", "4i", 0.3344, 0, 0.4928]], "relaxed_in": "r²SCAN", "starting_structure": "a calculated one from the Alexandria database"}, "values": {"r²SCAN_gap_without_the_coupling_eV": 1.38, "r²SCAN_gap_with_the_coupling_eV": 1.01, "valence_top_at": "zone-boundary point k = (0.5, 0.5, −0.5)", "conduction_bottom_at": "Γ", "valence_spin_splitting_meV": 0, "valence_spin_splitting_coefficient_α_eV_Å": 0, "conduction_spin_splitting_meV": 0, "conduction_spin_splitting_coefficient_α_eV_Å": 0}, "ground_state": {"method": "r²SCAN", "program": "dft", "energy_above_hull_meV_per_atom": 89, "magnetic_order": "none"}, "notes_on_the_results": {"notes": ["Without the coupling, neither edge is a threefold level that lies clear of the other bands, so no split-off energy is given.", "The remaining notes are on the crystal's structure and ground state.", "Another structure of this formula, one from the Materials Project in space group P2_1/m, lies 40 meV per atom below the crystal."]}, "run_times": {"this_property": ["r²SCAN+SOC single point with band energies (8 atoms, 80 k-points, with a search for the band edges over many further k-points): 12 s on 16 vCPUs (Intel Xeon)."]}}